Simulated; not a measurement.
{"formula": "BaBi3", "space_group": "C2/m", "property": "relaxed structure and formation energy", "method": {"name": "r²SCAN+rVV10", "program": "dft"}, "notes": ["A learned potential took the relaxation's first steps, and DFT finished it. No distortion of lower symmetry was looked for, except any that an order of spins or orbitals brings, so the crystal may be unstable against one.", "The hull is built from a list of measured and predicted phases of these elements, in the same method. Most of those were relaxed by a learned potential and then loosely by DFT, which in a few left the potential's cell as it was.", "Without spin–orbit coupling, which lowers free atoms of Tl, Pb, Bi and Po, the cohesive energy is too high.", "The states at the Fermi level are averaged over about 0.1 eV.", "A label such as Bi1 counts that element's sites, in the structure's order.", "The formation energy is relative to bcc Ba and rhombohedral Bi."], "values": {"formation_energy_eV_per_atom": -0.592, "energy_above_hull_meV_per_atom": 20, "cohesive_energy_eV_per_atom": 3.06, "band_gap_eV": 0.0, "states_at_fermi_level_per_eV_per_atom": 0.22, "unenhanced_sommerfeld_coefficient_mJ_per_K2_per_mol_of_atoms": 0.51, "density_g_per_cm3": 8.52, "volume_Å3_per_atom": 37.24, "magnetic_order": "none", "formation_energy_with_spin_orbit_eV_per_atom": -0.601, "band_gap_with_spin_orbit_eV": 0.0, "states_at_fermi_level_with_spin_orbit_per_eV_per_atom": 0.21, "dimensions_of_bonding": 3, "is_polar": false, "nearest_neighbours_Å": {"Bi–Bi": 3.01, "Ba–Bi": 3.55}, "neighbours": {"Ba": "10 Bi at 3.55 to 4.19 Å and 1 Ba at 4.36 Å [2 more Bi at 4.57 Å]", "Bi1": "3 Bi (1 at 3.01 and 2 at 3.05 Å) and 1 Ba at 3.65 Å [1 more Ba at 4.19 Å]", "Bi2": "3 Bi (1 at 3.04, 1 at 3.05 and 1 at 3.64 Å, the nearest two 97° apart) and 4 Ba at 3.55 to 3.85 Å"}, "lowest_mixture_of_other_formulas": [{"formula": "BaBi2", "space_group": "P2_1/m", "share_of_atoms": 0.75, "formation_energy_eV_per_atom": -0.817, "structure_is_by_analogy": true}, {"formula": "Bi", "share_of_atoms": 0.25}], "energy_above_that_mixture_meV_per_atom": 20}, "structure": {"cell": {"a": 11.123, "b": 8.667, "c": 6.686, "beta": 112.42}, "sites": [["Ba", "4i", 0.1644, 0, 0.3098], ["Bi", "4i", 0.4778, 0, 0.7637], ["Bi", "8j", 0.1388, 0.2101, 0.7884]], "relaxed_in": "r²SCAN+rVV10", "before_relaxation": {"source": "a calculated one from the Alexandria database", "space_group": "C2/m", "cell": {"a": 11.385, "b": 8.677, "c": 6.797, "beta": 112.97}, "sites": [["Ba", "4i", 0.1656, 0, 0.309], ["Bi", "4i", 0.4774, 0, 0.7635], ["Bi", "8j", 0.1385, 0.2066, 0.7867]]}}, "notes_on_the_results": {"notes": ["The values with spin–orbit coupling rest on a further run, with no atom moved. All the others leave it out. The coupling's change in the states at the Fermi level is only rough, above all near a band's edge, since its tetrahedra aren't corrected for the bands' curvature.", "Learned potentials relaxed some other structures of this formula and put them higher, and DFT didn't calculate them, so one may still be lower. The nearest are in space groups Pm-3m and P2_1/c, and are estimated to lie about 20 and 75 meV per atom higher.", "The relaxed crystal is itself among the listed phases, one built by analogy with a form of BaSb₃.", "No moments survive from a start with parallel spins.", "Its electrons could fill whole bands, but these overlap the next by at least 1.02 eV."], "on_the_method": {"known_error": "On compounds with a large volume per atom in our tests, it missed measured formation enthalpies by 0.06 eV per atom and volumes by 1.7% on average. Its competing phases and elements may have used any of our builds. Put on one zero, their energies agreed within 0.13 meV per atom in nine of ten, but about one magnetic run in fifty ended in another state."}}, "run_times": {"relaxation_and_ground_state": ["The learned potential PET-MAD, first guess at the structure, which DFT may not use (8 atoms): 10 s on 4 vCPUs (AMD EPYC).", "r²SCAN+rVV10 single point, 2 runs (8 atoms): 12 s (32 k-points, spin-polarised) and 12 s (120 k-points, light settings) on 4 vCPUs (Intel Xeon).", "r²SCAN+rVV10 single point (8 atoms, 120 k-points, spin-polarised, light settings): 8 s on 16 vCPUs (AMD EPYC).", "r²SCAN+rVV10 relaxation, 2 runs (8 atoms): 18 s (147 k-points, 8 steps) and 26 s (288 k-points, 7 steps) on 16 vCPUs (AMD EPYC).", "r²SCAN+rVV10 single point with band energies (8 atoms, 175 k-points, bands at 221 k-points): 12 s on 16 vCPUs (AMD EPYC).", "r²SCAN+rVV10 single point with density of states (8 atoms, 75 k-points, 600-point k-mesh for the density of states): 8 s on 16 vCPUs (AMD EPYC).", "r²SCAN+rVV10+SOC single point with density of states (8 atoms, 75 k-points, 600-point k-mesh for the density of states): 36 s on 16 vCPUs (AMD EPYC).", "Together these used 31 vCPU-minutes."]}}